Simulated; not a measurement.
{"formula": "KCaF3", "space_group": "Pnma", "property": "elastic stiffness", "method": {"name": "r²SCAN, from the stresses under strains of about 1% with the atoms relaxed, at 0 K", "program": "dft", "known_error": "In our tests of r²SCAN on semiconductors and insulators without moments, the bulk modulus was typically 6% from the measured one (167 crystals), and the shear modulus 4%, mostly too high (57)."}, "notes": ["The constants are the independent ones, in Voigt's notation, with x along a and y in the plane of a and b.", "The first three moduli are a polycrystal's, as Hill's means of Reuss's and Voigt's bounds, and they give the sound speeds and the Debye temperature. The hydrostatic bulk modulus is a single crystal's, in the limit of zero pressure. The minimum conductivity is Cahill's estimate of what vibrations alone would carry in the same solid fully disordered, at high temperature, and isn't the crystal's.", "An elastically stable crystal can still have unstable vibrations.", "The remaining notes are on the crystal's structure and ground state.", "The gap of a halide in r²SCAN is typically 25 to 35% too narrow, by our tests."], "caution": "The crystal's structure or ground state is in some doubt; see the notes after the results.", "structure": {"cell": {"a": 6.227, "b": 8.697, "c": 6.113}, "sites": [["K", "4c", 0.0422, 0.25, 0.4891], ["Ca", "4a", 0, 0, 0], ["F", "4c", 0.4719, 0.25, 0.5831], ["F", "8d", 0.2096, 0.5443, 0.708]], "relaxed_in": "r²SCAN", "starting_structure": "a calculated one from the Materials Project"}, "values": {"bulk_modulus_GPa": 52.8, "shear_modulus_GPa": 24.2, "young_modulus_GPa": 62.9, "poisson_ratio": 0.3, "elastically_stable": true, "elastic_constants_GPa": {"C11": 87.1, "C12": 29.4, "C13": 46.0, "C22": 93.3, "C23": 33.1, "C33": 77.5, "C44": 19.8, "C55": 31.6, "C66": 23.2}, "density_g_per_cm3": 2.73, "hydrostatic_bulk_modulus_GPa": 52.8, "bulk_modulus_bounds_GPa": [52.8, 52.8], "shear_modulus_bounds_GPa": [23.5, 24.9], "universal_anisotropy_index": 0.29, "bulk_over_shear_modulus": 2.18, "young_moduli_along_x_y_z_GPa": [58.6, 77.6, 49.5], "linear_compressibilities_along_x_y_z_per_TPa": [5.73, 6.53, 6.71], "longitudinal_sound_speed_km_per_s": 5.58, "transverse_sound_speed_km_per_s": 2.98, "mean_sound_speed_km_per_s": 3.32, "debye_temperature_K": 388, "minimum_lattice_thermal_conductivity_W_per_m_K": 0.99}, "measured": ["Measured on KCaF3 (Pnma): density 2.67 g/cm³ (single crystal, laser host, lightly Yb-doped)."], "ground_state": {"method": "r²SCAN", "program": "dft", "energy_above_hull_meV_per_atom": 1, "magnetic_order": "none"}, "notes_on_the_results": {"notes": ["The remaining notes are on the crystal's structure and ground state.", "Learned potentials relaxed some other structures of this formula and put them higher, and DFT didn't calculate them, so one may still be lower."]}, "run_times": {"this_property": ["r²SCAN relaxation in a fixed cell for the elastic constants, 7 runs (20 atoms, 72 k-points): from 9 s (1 step) to 28 s (5 steps) on 16 vCPUs (Intel Xeon), summing to 2.0 min."]}}